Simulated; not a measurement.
{"material": "amorphous SiO₂/largely crystalline HfO₂ with an oxide layer of 50% Nd and 50% W", "family": "dipole layers between amorphous silica and largely crystalline hafnia", "design": {"dopant": "W", "codopant": "Nd", "share": 50}, "added_cations_1e14_per_cm2": {"Nd": 3.63, "W": 3.63}, "method": "Learned potentials made this structure. NEP89 quenched the two films, and PET-MAD relaxed them, and then, with every mass set to 25 u, melted the middle of the stack at 5000 K, held it at 3200 K for 4.5 ps, cooled it to 1400 K in 9 ps and then to 100 K, and relaxed it. r²SCAN in our DFT code at 500 eV (PAW, Γ point, dipole correction) then relaxed it for up to 12 steps, towards 0.12 eV/Å. Atoms tagged 0 stayed where the potentials put them, and those tagged 2 moved as one body. The undoped stacks' and crystalline oxides' values were calculated beforehand in our DFT code, with the same PAW files. A threshold shift is the vacuum step of a blank, which is the same stack with a layer of HfO₂, less this stack's. The learned potential is poor for open 4f shells, so it melted La in place of Nd, and only the DFT relaxation tells the two apart. There Nd is trivalent, with its 4f electrons held in the core, so their levels are left out of the gap.", "check_against_measurements": "This method missed its check: for six elements, differences between mean shifts were 0.32 V off, where 0.25 was allowed and predicting no change gives 0.44. That supports a large change's direction, and not its size. The other quantities are unchecked. No measured shift was compared for Nd. No measured shift was compared for W.", "limits": "There is no silicon channel, gate metal or fixed charge, and the layer was put at the interface by hand. The potentials have no explicit long-range electrostatics. PET-MAD's energies favour large dipoles more than r²SCAN's do, so it probably exaggerates differences between layers. The slab's free faces can set its gap. The melt's height is fixed by an assumed volume for each oxide, which the added thickness mostly repeats.", "note": "This is one small glass. Its step scatters from glass to glass by 0.6 to 1.2 V, depending on the layer, so only the mean of many is a prediction. A state's shares are as our DFT code divides it among the atoms, and another division would give other shares.", "caution": "Some of these results are doubtful; see the notes after them.", "zero_of_the_shifts": "The blank only adds HfO₂ to HfO₂, which should shift nothing, yet its vacuum step lies 0.26 ± 0.05 V from that of the stack with no layer, for an unknown cause. So the zero of these shifts is unsure by about that much, and those from the blank were mostly more negative than the measured ones.", "threshold_shift_of_all_cells_V": {"mean": -0.322, "standard_error": 0.081, "cells": 128, "mean_from_the_stack_with_no_layer": -0.058}, "r2SCAN": {"vacuum_step_hafnia_less_silica_eV": 0.473, "slab_gap_eV": 1.98, "highest_filled_state_shares": {"O": 0.94, "Si": 0.0, "Hf": 0.05, "W": 0.0, "Nd": 0.0}, "lowest_empty_state_shares": {"O": 0.39, "Si": 0.03, "Hf": 0.0, "W": 0.57, "Nd": 0.01}, "threshold_shift_V": -2.148, "largest_force_left_eV_per_angstrom": 0.231, "dopants": {"Nd": {"effective_coordination_number": 5.03, "oxygen_bond_angstrom": 2.37, "share_of_its_oxygens_on_Si": 0.05, "share_of_its_oxygens_on_Hf": 0.6}, "W": {"effective_coordination_number": 4.24, "oxygen_bond_angstrom": 1.816, "share_of_its_oxygens_on_Si": 0.26, "share_of_its_oxygens_on_Hf": 0.32}}, "Si_O_Si_bridges": 45, "oxygens_on_one_Si": 6, "O_O_bonds": 0}, "structure_from_the_learned_potentials": {"cell_angstrom": [10.5, 10.5, 30.0], "elements": "O O O Si O O O Si Si Si O O O O Si O O O O O O O O O O Si Si O O O Si Si O Si O O Si O O O Si Si Si O Si O O Si O O O O O O O O Si O Si O O Si Si O Si O Si Si O Si O O O Hf O O Hf O O Hf O O O Hf O O Hf Hf Hf O O Hf Hf O O O Hf Hf O O O O O O O Hf O Hf Hf Hf O O O O O O O Hf O O Hf O O Hf O Hf O O O Hf Hf O Hf O O O O O O O O Hf Hf O O W O O O O O O O O O W O O O O Nd W Nd W O O Nd O O Nd", "tags": "10011101101011011000001010011010111000100000101001110010001011000011011122122111111212222111221121222212211112121222111122112111111121211222212111111111111111111111111111", "positions_angstrom": [[6.304, 9.672, 12.262], [8.244, 7.063, 5.06], [1.873, 1.411, 6.879], [3.317, 4.441, 13.071], [4.096, 9.275, 16.604], [2.461, 6.373, 10.05], [1.326, 9.439, 7.148], [7.25, 6.512, 10.746], [9.911, 2.637, 9.537], [7.905, 9.722, 8.355], [7.044, 2.697, 12.128], [9.821, 8.393, 6.338], [5.827, 4.246, 16.13], [2.202, 3.267, 12.642], [4.308, 3.884, 6.268], [2.547, 0.911, 11.46], [5.665, 3.463, 10.037], [9.495, 9.501, 8.685], [7.973, 9.884, 5.144], [5.726, 4.216, 5.545], [7.394, 2.097, 5.412], [3.8, 10.243, 7.373], [2.517, 2.916, 16.646], [7.485, 3.846, 7.461], [7.484, 5.95, 9.245], [7.238, 3.66, 5.848], [0.405, 1.994, 6.628], [0.774, 2.594, 10.404], [6.71, 5.285, 11.679], [1.698, 5.361, 7.615], [7.384, 9.847, 13.441], [2.68, 9.256, 7.996], [3.131, 3.568, 10.346], [2.978, 9.912, 10.859], [8.892, 1.732, 10.472], [7.784, 0.582, 7.474], [1.443, 4.853, 6.084], [3.001, 4.612, 5.574], [4.763, 3.863, 12.559], [8.394, 4.509, 5.07], [8.338, 4.94, 8.319], [3.43, 1.327, 7.268], [1.965, 6.646, 8.554], [0.536, 7.417, 8.611], [5.987, 9.2, 10.754], [4.382, 4.26, 7.872], [9.29, 4.128, 9.384], [0.031, 8.687, 7.741], [7.431, 8.528, 7.316], [2.201, 9.75, 9.467], [3.04, 5.928, 12.462], [4.54, 9.85, 10.488], [0.649, 3.451, 5.991], [0.347, 5.81, 5.281], [7.036, 9.819, 9.696], [4.195, 2.248, 6.181], [9.213, 5.822, 5.596], [9.158, 5.789, 7.223], [6.025, 3.828, 11.574], [9.852, 1.128, 5.748], [10.431, 9.282, 12.613], [2.179, 2.533, 11.175], [8.248, 0.815, 5.92], [3.086, 7.684, 7.935], [8.273, 8.459, 5.901], [10.147, 2.132, 8.024], [2.199, 6.949, 11.542], [4.274, 3.357, 9.216], [3.798, 1.894, 8.741], [8.433, 1.888, 12.018], [8.354, 0.56, 12.947], [6.023, 7.591, 10.656], [9.134, 1.107, 22.664], [5.211, 9.944, 23.365], [3.552, 10.331, 14.08], [3.937, 2.801, 24.563], [5.41, 6.264, 23.053], [1.058, 9.428, 16.02], [9.467, 7.973, 22.212], [3.719, 4.084, 20.439], [1.236, 7.187, 21.021], [8.169, 3.268, 20.035], [5.32, 1.719, 18.113], [2.83, 7.827, 24.309], [8.14, 3.245, 15.259], [1.042, 4.477, 22.87], [5.304, 2.731, 23.023], [7.764, 1.064, 24.201], [0.373, 6.473, 22.852], [1.85, 4.616, 19.943], [3.64, 7.518, 19.247], [10.033, 7.912, 20.107], [2.59, 4.48, 24.172], [3.391, 9.782, 24.758], [8.908, 3.959, 22.39], [7.218, 6.78, 22.062], [10.472, 2.675, 23.13], [1.608, 0.805, 19.907], [6.01, 8.212, 23.854], [6.859, 6.052, 24.55], [3.796, 4.384, 22.527], [6.325, 4.45, 22.646], [4.866, 9.67, 21.224], [8.724, 9.585, 24.163], [1.136, 8.422, 23.4], [3.165, 8.685, 20.807], [0.199, 2.271, 20.844], [4.87, 0.967, 19.892], [8.531, 1.218, 20.299], [7.985, 7.686, 23.724], [9.465, 5.805, 20.674], [9.133, 2.734, 24.682], [3.434, 4.634, 14.628], [1.459, 2.81, 24.735], [1.561, 6.235, 24.614], [1.114, 0.818, 23.194], [6.816, 0.554, 20.012], [7.466, 5.111, 20.828], [8.692, 5.499, 13.602], [5.229, 5.759, 20.694], [10.222, 9.914, 22.601], [3.864, 7.854, 22.651], [1.541, 9.82, 21.255], [10.087, 10.317, 17.294], [6.148, 0.121, 24.94], [3.901, 4.298, 16.549], [8.082, 7.873, 19.349], [9.558, 9.982, 20.674], [4.509, 4.423, 18.576], [5.188, 6.35, 18.625], [10.465, 4.15, 20.003], [3.22, 10.203, 19.331], [7.896, 4.378, 24.048], [8.819, 1.082, 18.281], [6.427, 1.003, 22.636], [0.536, 9.183, 18.72], [7.137, 5.458, 18.85], [6.658, 2.816, 24.531], [9.289, 6.11, 24.06], [3.814, 1.005, 22.687], [4.015, 6.092, 24.572], [0.627, 2.762, 16.828], [2.69, 1.2, 24.333], [5.277, 2.763, 20.909], [0.007, 7.264, 14.423], [9.328, 3.965, 14.231], [4.935, 7.842, 14.353], [6.405, 7.299, 17.178], [0.341, 4.102, 15.127], [10.323, 1.259, 15.696], [8.526, 7.184, 11.446], [3.006, 2.165, 20.121], [9.584, 2.79, 12.801], [0.944, 1.206, 18.078], [8.137, 8.465, 13.755], [9.783, 7.664, 12.914], [8.761, 8.771, 16.798], [10.131, 3.856, 18.103], [10.122, 6.843, 18.21], [8.42, 5.904, 16.333], [6.55, 6.078, 15.051], [4.772, 9.456, 15.015], [7.065, 3.003, 17.81], [8.353, 7.223, 17.634], [3.802, 6.249, 16.944], [2.617, 8.561, 11.749], [1.154, 0.079, 14.187], [0.624, 6.802, 11.864], [6.48, 10.237, 14.781], [2.088, 7.847, 17.43]]}, "structure_after_r2SCAN": {"cell_angstrom": [10.5, 10.5, 30.0], "elements": "O O O Si O O O Si Si Si O O O O Si O O O O O O O O O O Si Si O O O Si Si O Si O O Si O O O Si Si Si O Si O O Si O O O O O O O O Si O Si O O Si Si O Si O Si Si O Si O O O Hf O O Hf O O Hf O O O Hf O O Hf Hf Hf O O Hf Hf O O O Hf Hf O O O O O O O Hf O Hf Hf Hf O O O O O O O Hf O O Hf O O Hf O Hf O O O Hf Hf O Hf O O O O O O O O Hf Hf O O W O O O O O O O O O W O O O O Nd W Nd W O O Nd O O Nd", "tags": "10011101101011011000001010011010111000100000101001110010001011000011011122122111111212222111221121222212211112121222111122112111111121211222212111111111111111111111111111", "positions_angstrom": [[6.393, 9.776, 12.219], [8.244, 7.063, 5.06], [1.873, 1.411, 6.879], [3.317, 4.446, 13.123], [4.13, 9.602, 16.54], [2.47, 6.372, 10.048], [1.326, 9.439, 7.148], [7.253, 6.551, 10.734], [9.917, 2.655, 9.537], [7.905, 9.722, 8.355], [7.012, 2.724, 12.131], [9.821, 8.393, 6.338], [6.115, 4.769, 16.011], [2.211, 3.262, 12.649], [4.308, 3.884, 6.268], [2.531, 0.921, 11.439], [5.661, 3.482, 10.029], [9.495, 9.501, 8.685], [7.973, 9.884, 5.144], [5.726, 4.216, 5.545], [7.394, 2.097, 5.412], [3.8, 10.243, 7.373], [2.59, 3.699, 17.049], [7.485, 3.846, 7.461], [7.496, 5.974, 9.231], [7.238, 3.66, 5.848], [0.405, 1.994, 6.628], [0.776, 2.601, 10.402], [6.732, 5.308, 11.643], [1.698, 5.361, 7.615], [7.434, 9.998, 13.427], [2.68, 9.256, 7.996], [3.105, 3.585, 10.315], [2.977, 9.915, 10.874], [8.877, 1.795, 10.472], [7.784, 0.582, 7.474], [1.443, 4.853, 6.084], [3.001, 4.612, 5.574], [4.723, 3.902, 12.498], [8.394, 4.509, 5.07], [8.338, 4.94, 8.319], [3.43, 1.327, 7.268], [1.965, 6.646, 8.554], [0.536, 7.417, 8.611], [5.996, 9.238, 10.763], [4.382, 4.26, 7.872], [9.321, 4.154, 9.36], [0.031, 8.687, 7.741], [7.431, 8.528, 7.316], [2.216, 9.745, 9.468], [2.957, 5.923, 12.512], [4.543, 9.876, 10.516], [0.649, 3.451, 5.991], [0.347, 5.81, 5.281], [7.02, 9.836, 9.668], [4.195, 2.248, 6.181], [9.213, 5.822, 5.596], [9.158, 5.789, 7.223], [6.012, 3.867, 11.572], [9.852, 1.128, 5.748], [10.47, 9.422, 12.504], [2.182, 2.552, 11.178], [8.248, 0.815, 5.92], [3.086, 7.684, 7.935], [8.273, 8.459, 5.901], [10.147, 2.132, 8.024], [2.189, 6.949, 11.544], [4.271, 3.36, 9.221], [3.798, 1.894, 8.741], [8.446, 2.008, 12.024], [8.445, 0.68, 12.951], [6.016, 7.627, 10.656], [9.367, 1.809, 22.579], [5.444, 10.645, 23.28], [3.553, 10.554, 13.98], [4.17, 3.503, 24.477], [5.643, 6.966, 22.967], [1.212, 9.663, 15.961], [9.694, 8.688, 22.12], [3.955, 4.796, 20.378], [1.475, 7.858, 20.943], [8.451, 3.957, 19.908], [5.529, 2.526, 18.005], [3.063, 8.528, 24.224], [8.424, 3.427, 15.43], [1.275, 5.179, 22.784], [5.537, 3.433, 22.937], [7.997, 1.766, 24.115], [0.606, 7.175, 22.767], [2.091, 5.335, 19.777], [3.83, 8.173, 19.091], [10.274, 8.554, 20.058], [2.823, 5.182, 24.086], [3.624, 10.483, 24.672], [9.108, 4.642, 22.299], [7.472, 7.444, 21.978], [10.705, 3.377, 23.044], [1.906, 1.506, 19.866], [6.242, 8.914, 23.769], [7.092, 6.753, 24.464], [4.029, 5.086, 22.441], [6.558, 5.151, 22.56], [5.153, 10.364, 21.122], [8.957, 10.287, 24.077], [1.369, 9.123, 23.314], [3.457, 9.389, 20.682], [0.449, 2.998, 20.724], [5.157, 1.711, 19.79], [8.856, 1.905, 20.119], [8.218, 8.387, 23.638], [9.72, 6.46, 20.642], [9.366, 3.436, 24.597], [3.501, 4.573, 14.671], [1.692, 3.512, 24.649], [1.794, 6.937, 24.528], [1.347, 1.52, 23.109], [7.107, 1.315, 19.887], [7.719, 5.769, 20.79], [8.701, 5.661, 13.659], [5.45, 6.487, 20.602], [10.454, 10.616, 22.516], [4.097, 8.556, 22.566], [1.856, 10.513, 21.184], [10.369, 10.766, 17.217], [6.381, 0.823, 24.855], [4.195, 4.717, 16.596], [8.335, 8.509, 19.297], [9.891, 10.693, 20.546], [4.835, 5.08, 18.553], [5.397, 7.016, 18.532], [10.714, 4.854, 19.852], [3.516, 10.943, 19.27], [8.129, 5.079, 23.962], [9.113, 1.698, 18.095], [6.66, 1.704, 22.55], [0.813, 9.648, 18.628], [7.408, 6.166, 18.772], [6.891, 3.518, 24.445], [9.522, 6.812, 23.974], [4.047, 1.706, 22.601], [4.248, 6.794, 24.486], [0.801, 3.231, 16.8], [2.922, 1.902, 24.248], [5.542, 3.499, 20.823], [0.094, 7.461, 14.335], [9.429, 4.14, 14.217], [4.97, 8.097, 14.317], [6.621, 7.904, 17.057], [0.506, 4.414, 14.947], [10.692, 1.616, 15.56], [8.504, 7.273, 11.424], [3.263, 2.89, 20.096], [9.566, 2.978, 12.747], [1.192, 1.667, 18.009], [8.181, 8.607, 13.753], [9.831, 7.812, 12.842], [8.991, 9.253, 16.746], [10.311, 4.401, 17.978], [10.34, 7.323, 18.202], [8.634, 6.365, 16.367], [6.802, 6.645, 15.073], [4.792, 9.722, 14.951], [7.407, 3.713, 17.735], [8.561, 7.721, 17.632], [3.998, 6.681, 16.823], [2.633, 8.552, 11.74], [1.214, 0.241, 14.099], [0.594, 6.87, 11.781], [6.519, 10.471, 14.709], [2.151, 8.093, 17.425]]}, "notes_on_the_results": {"known_limit": "Where our DFT code holds a lanthanide's 4f shell in the core, it uses pslibrary's PAW files with an added f projector. That projector was set by agreement with VASP, so a repeat in VASP isn't wholly independent. "}, "run_times": ["melt and quench of 2 cells with the learned potential PET-MAD, 64 runs (170 atoms): 2,180 to 5,684 s each on 4 vCPUs (AMD EPYC, Intel Xeon).", "r²SCAN relaxation in our DFT code, 128 runs (170 atoms): 143 to 1,262 s each on 16 vCPUs (AMD EPYC, Intel Xeon).", "HSE06 single point in our DFT code, 4 runs (170 atoms): 430 to 771 s each on 16 vCPUs (AMD EPYC, Intel Xeon)."]}